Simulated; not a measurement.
{"formula": "NdPdGa", "space_group": "Pnma", "property": "Bader charges", "method": {"name": "r²SCAN, with Bader's analysis of the density", "program": "our DFT code", "known_error": "In our tests on ten compounds of lanthanides with 4f in the core, our DFT code's charge on the lanthanide was 0.03 to 0.08 e higher than VASP's, and no other element's differed by more."}, "notes": ["A Bader charge is not an oxidation state: in a salt it's usually smaller, and in an alloy it also counts how the atoms share the space.", "Our own script averages the atoms' charges, and gives any maximum of the density on a bond between two like atoms of a non-metal or metalloid to those atoms.", "Electrons between the atoms, as in an electride, count as an atom's unless the density has a maximum there.", "The remaining notes are on the crystal's structure and ground state.", "Nd is calculated as trivalent, with its 4f electrons held in the core, so their moment and levels are left out. Its PAW file is pslibrary's, regenerated with an added f projector that was set by agreement with VASP."], "caution": "The crystal's structure or ground state is in some doubt; see the notes after the results.", "structure": {"cell": {"a": 7.188, "b": 4.557, "c": 7.642}, "sites": [["Nd", "4c", 0.0222, 0.25, 0.1973], ["Pd", "4c", 0.2921, 0.25, 0.9067], ["Ga", "4c", 0.1742, 0.25, 0.579]], "relaxed_in": "r²SCAN", "starting_structure": "a calculated one from the Materials Project"}, "values": {"mean_charges_e": {"Nd": 1.47, "Pd": -1.22, "Ga": -0.25}, "mean_basin_volumes_Å3": {"Nd": 20.2, "Pd": 23.6, "Ga": 18.8}}, "ground_state": {"method": "r²SCAN", "program": "our DFT code", "energy_above_hull_meV_per_atom": 0, "magnetic_order_without_4f_moments": "none"}, "notes_on_the_results": {"notes": ["The remaining notes are on the crystal's structure and ground state.", "Learned potentials relaxed some other structures of this formula and put them higher, and DFT didn't calculate them, so one may still be lower."]}, "run_times": {"this_property": ["Our DFT code, r²SCAN single point with Bader charges (12 atoms, 350 k-points): 58 s on 4 vCPUs (AMD EPYC)."]}}